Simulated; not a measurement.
{"formula": "ZrTiO4", "space_group": "P2_12_12", "property": "dielectric response", "method": {"name": "r²SCAN perturbation theory, at 0 K", "program": "dft", "known_error": "In our tests against measurements, in r²SCAN, electronic permittivities over 5, in transition metals' compounds, were typically 16% too high (12 crystals), and static ones over 40 were from 6 to 130% too high, the largest worst (8, mostly measured at room temperature)."}, "notes": ["The indices and the reflectance, at normal incidence, hold well below the gap and above the vibrations, and the polarisability is by Clausius and Mossotti's relation. A single permittivity is a mean over directions, and the single index and the reflectance follow from the mean electronic permittivity. The principal indices are listed lowest first, and the birefringence is their spread.", "Tensors have x along a and y in the plane of a and b, and a Born tensor is that of the atom at its site's listed position, with a row for each direction of the field. An element's sites are numbered in the structure's order.", "The listed frequencies are harmonic, at Γ and transverse, with each degenerate set given once. Stability away from Γ wasn't calculated.", "The static permittivity is for a cell that keeps its shape, so it leaves out any part from a piezoelectric strain.", "The remaining notes are on the crystal's structure and ground state.", "In a wide-gap oxide of Ti, V, Nb, Ta, Mo or W, the gap in r²SCAN is typically 0 to 15% below the measured edge of absorption, by our tests."], "caution": "Some of these results are doubtful; see the notes after them.", "structure": {"cell": {"a": 4.738, "b": 5.096, "c": 5.648}, "sites": [["Zr", "2a", 0, 0, 0.0769], ["Ti", "2b", 0, 0.5, 0.4305], ["O", "4c", 0.2169, 0.6607, 0.1493], ["O", "4c", 0.2381, 0.1772, 0.375]], "relaxed_in": "r²SCAN", "starting_structure": "a calculated one from the Materials Project"}, "values": {"static_permittivity": 72.9, "electronic_permittivity": 5.65, "ionic_permittivity": 67.3, "refractive_index": 2.38, "principal_refractive_indices": [2.288, 2.414, 2.429], "birefringence": 0.141, "reflectance_below_the_gap": 0.166, "electronic_polarisability_Å3_per_formula_unit": 9.9, "static_permittivity_tensor": [[92.6, 0, 0], [0, 99.9, 0], [0, 0, 26.3]], "electronic_permittivity_tensor": [[5.9, 0, 0], [0, 5.83, 0], [0, 0, 5.24]], "born_charges_e": [{"site": "Zr", "mean": 5.75, "tensor": [[5.72, 0.57, 0], [-0.17, 5.86, 0], [0, 0, 5.68]]}, {"site": "Ti", "mean": 6.04, "tensor": [[6.54, 0.23, 0], [0.5, 6.48, 0], [0, 0, 5.1]]}, {"site": "O1", "mean": -2.92, "tensor": [[-2.88, 0.99, 1.23], [0.87, -3.04, 0.32], [1.19, 0.12, -2.86]]}, {"site": "O2", "mean": -2.97, "tensor": [[-3.25, 1.4, -1.31], [1.37, -3.13, 0.2], [-1.16, 0.17, -2.53]]}], "infrared_active_frequencies_cm-1": [103, 133, 177, 177, 195, 197, 245, 266, 277, 320, 322, 343, 373, 399, 406, 417, 451, 458, 478, 495, 510, 580, 614, 687, 791], "permittivity_that_each_adds": [15.6, 24.5, 4.19, 1.7, 5.01, 1.7, 0.8, 4.2, 2.48, 0.05, 1.54, 1.12, 0.08, 0.01, 0.0, 1.65, 1.73, 0.32, 0.02, 0.0, 0.41, 0.08, 0.0, 0.04, 0.0], "other_optical_frequencies_cm-1": [137, 278, 300, 351, 399, 489, 559, 642], "highest_polar_longitudinal_frequency_cm-1": 806}, "measured": ["Measured on ZrTiO4 (zirconium titanate, Zr/Ti disordered, Pbcn): highest zone-centre phonon 790 cm⁻¹ (powder, Raman spectroscopy).", "Measured on ZrTiO4 (alloy, Pbcn): highest zone-centre phonon 799 cm⁻¹ (Raman spectroscopy).", "Measured on ZrTiO4 (Pbcn): refractive index 2.2 (film, at 500 nm).", "Measured on ZrTiO4 (Pbcn): static permittivity 42 (ceramic, at 7 GHz).", "Measured on ZrTiO4 (Pbcn): static permittivity 42 (microwave range).", "Measured on ZrTiO4 (disordered (high-temperature form), Pbcn): static permittivity 43.8 (ceramic, at 8.2 GHz, 96% dense, quenched, cation-disordered)."], "ground_state": {"method": "r²SCAN", "program": "dft", "energy_above_hull_meV_per_atom": 56, "magnetic_order": "none"}, "notes_on_the_results": {"notes": ["The k-mesh may be coarse for the vibrations. It wasn't refined further, since a small error in their forces would change the static permittivity by under 4%.", "Of the 67.3 that the ions add to the mean permittivity, 24.5 comes from the vibration at 133 cm⁻¹ (kinetic energy 65% Ti and 30% O) and 15.6 from that at 103 cm⁻¹ (74% Ti and 22% Zr). The polar vibrations' mean frequency, weighted by what each adds and taken over inverse squares, is 141 cm⁻¹.", "The lowest optical vibration's kinetic energy is 74% Ti and 22% Zr, and the highest one's 97% O.", "The remaining notes are on the crystal's structure and ground state.", "Another structure of this formula, one from Alexandria in space group P2/c, lies 52 meV per atom below the crystal."]}, "run_times": {"this_property": ["r²SCAN DFPT Γ-point phonons, permittivity and Born charges with their ground state (12 atoms, 72 k-points, further k-points of its own for the field's response): 71 s on 4 vCPUs (Intel Xeon 6975P-C)."]}}